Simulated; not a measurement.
{"material": "amorphous SiO₂/largely crystalline HfO₂ with an oxide layer of 50% Ta and 50% Zr, at 10.9×10¹⁴ cations/cm²", "family": "thinner and thicker dipole layers between amorphous silica and largely crystalline hafnia", "design": {"dopant": "Ta", "codopant": "Zr", "share": 50, "cations": 12}, "added_cations_1e14_per_cm2": {"Ta": 5.44, "Zr": 5.44}, "method": "Learned potentials made this structure. NEP89 quenched the two films, and PET-MAD relaxed them, and then, with every mass set to 25 u, melted the middle of the stack at 5000 K, held it at 3200 K for 4.5 ps, cooled it to 1400 K in 9 ps and then to 100 K, and relaxed it. r²SCAN at 500 eV (PAW, Γ point, dipole correction) then relaxed it for up to 12 steps, towards 0.12 eV/Å. Atoms tagged 0 stayed where the potentials put them, and those tagged 2 moved as one body. The undoped stacks' and crystalline oxides' values were calculated beforehand in the DFT code, with the same PAW files. A threshold shift is the vacuum step of a blank, which is the same stack with a layer of HfO₂, less this stack's. The blank's layer has as many cations as this one. What HSE06 adds to the blank is taken from a blank with eight. No cell was tested for whether bonds still join the silica to the hafnia.", "check_against_measurements": "At this dose the method failed its check. With La, Al and Y, mean shifts from the blank were 0.37 V off, where predicting no shift gives 0.29, though the three came out in the measured order. From the stack with no layer, which wasn't the check's zero, they were 0.20 V off. The measured values were interpolated or scaled from other doses, and the other elements and quantities are unchecked at this one. Measured with Ta alone, in other stacks: about +0.1 V from a cap of unknown dose (Sato et al., VLSI Symposium 2008). No measured shift was compared for Zr.", "limits": "There is no silicon channel, gate metal or fixed charge, and the layer was put at the interface by hand. The potentials have no explicit long-range electrostatics. PET-MAD's energies favour large dipoles more than r²SCAN's do, so it probably exaggerates differences between layers. The slab's free faces can set its gap. The melt's height is fixed by an assumed volume for each oxide, which the added thickness mostly repeats.", "note": "This is one small glass. Its step scatters from glass to glass by 0.6 to 1.2 V, depending on the layer, so only the mean of many is a prediction. A state's shares are as the DFT code divides it among the atoms, and another division would give other shares.", "zero_of_the_shifts": "The blank only adds HfO₂ to HfO₂, which should shift nothing, yet its vacuum step lies 0.41 ± 0.05 V from that of the stack with no layer, for an unknown cause. So the zero of these shifts is unsure by about that much, and those from the blank were mostly more negative than the measured ones. This layer's mean shift is negative from the blank and positive from the stack with no layer, so the calculation doesn't show which way it moves a threshold.", "threshold_shift_of_all_cells_V": {"mean": -0.177, "standard_error": 0.065, "cells": 128, "mean_from_the_stack_with_no_layer": 0.232}, "r2SCAN": {"vacuum_step_hafnia_less_silica_eV": -1.658, "slab_gap_eV": 4.111, "highest_filled_state_shares": {"O": 0.95, "Si": 0.0, "Hf": 0.03, "Ta": 0.01, "Zr": 0.01}, "lowest_empty_state_shares": {"O": 0.38, "Si": 0.0, "Hf": 0.11, "Ta": 0.41, "Zr": 0.1}, "threshold_shift_V": -0.119, "largest_force_left_eV_per_angstrom": 0.319, "dopants": {"Ta": {"effective_coordination_number": 5.4, "oxygen_bond_angstrom": 1.964, "share_of_its_oxygens_on_Si": 0.25, "share_of_its_oxygens_on_Hf": 0.53}, "Zr": {"effective_coordination_number": 4.93, "oxygen_bond_angstrom": 2.039, "share_of_its_oxygens_on_Si": 0.39, "share_of_its_oxygens_on_Hf": 0.32}}, "Si_O_Si_bridges": 40, "oxygens_on_one_Si": 16, "O_O_bonds": 0}, "structure_from_the_learned_potentials": {"cell_angstrom": [10.5, 10.5, 31.0], "elements": "O Si O Si O O O O O O Si O Si O O O O Si O Si O O O Si O O Si O O O O Si Si Si O O Si O Si O O O O O O O Si Si Si O Si O Si Si O Si O O O O Si O Si Si O O O O O O Si O O Hf O O O O O O O Hf O O Hf O O Hf Hf Hf Hf O O O O O Hf O O O O O Hf O Hf Hf Hf O Hf O Hf Hf O O O Hf O Hf Hf O O O O Hf O O O O O O Hf O O Hf O O Hf O O Hf Hf O O O O O O Ta Ta O O O O Zr Zr O O Zr O O Zr Zr O O O O O O Ta O O Ta O O O O O Ta O Zr O O Ta", "tags": "100011000101101101011011100110011111000111001110001001111000010000000100112112122211122211122211212112212121122112112112212212222112221121122211111111111111111111111111111111111111111", "positions_angstrom": [[3.234, 2.392, 11.563], [8.499, 0.38, 6.538], [6.005, 5.307, 8.13], [9.253, 5.872, 7.072], [5.55, 0.796, 12.513], [4.748, 6.363, 13.555], [2.183, 1.842, 8.318], [8.112, 10.235, 7.981], [0.698, 2.908, 6.398], [6.412, 8.941, 9.465], [9.8, 2.844, 7.245], [8.465, 7.725, 10.695], [0.987, 2.041, 9.449], [5.594, 0.103, 7.511], [3.129, 4.745, 12.28], [7.523, 9.901, 11.598], [1.512, 9.627, 7.987], [7.1, 8.525, 10.877], [10.091, 1.973, 8.582], [9.501, 6.779, 9.927], [4.493, 4.185, 10.015], [7.318, 10.379, 5.526], [6.44, 0.995, 9.864], [4.203, 3.655, 11.511], [5.48, 3.388, 12.429], [7.854, 5.862, 6.24], [1.434, 7.113, 6.223], [9.652, 0.442, 12.709], [2.739, 8.456, 9.958], [1.994, 0.681, 5.958], [9.397, 4.352, 7.611], [0.641, 0.276, 12.075], [8.987, 1.865, 13.065], [6.288, 6.702, 13.126], [7.785, 1.984, 11.908], [5.971, 0.98, 15.363], [5.011, 2.874, 6.323], [5.503, 6.865, 6.022], [4.252, 7.87, 6.03], [6.114, 7.721, 11.87], [1.075, 9.243, 12.014], [0.837, 0.852, 10.569], [9.069, 6.907, 8.336], [4.816, 9.271, 5.314], [0.49, 7.262, 10.367], [9.334, 5.291, 10.504], [3.202, 6.146, 13.17], [2.5, 8.381, 8.379], [2.096, 2.129, 6.714], [8.59, 2.023, 6.515], [1.682, 8.042, 11.12], [5.71, 4.23, 5.742], [5.738, 3.947, 9.006], [7.188, 0.101, 15.879], [7.042, 3.723, 9.904], [6.738, 0.79, 11.451], [8.762, 4.767, 18.285], [1.685, 7.072, 7.843], [0.053, 6.23, 6.105], [9.991, 10.393, 6.232], [1.025, 9.971, 6.457], [2.221, 6.211, 14.474], [6.66, 10.376, 8.693], [6.28, 5.552, 6.529], [3.852, 8.416, 7.497], [5.303, 1.534, 5.441], [3.381, 3.003, 6.288], [5.571, 2.79, 7.867], [1.128, 8.597, 5.628], [1.087, 3.399, 10.307], [5.718, 0.02, 5.888], [2.946, 6.941, 5.538], [2.666, 2.703, 20.151], [10.083, 0.254, 17.509], [6.456, 9.19, 23.866], [0.991, 4.924, 18.363], [0.96, 8.277, 21.604], [6.453, 3.943, 23.867], [8.098, 0.943, 16.921], [8.206, 3.617, 25.678], [8.205, 8.868, 25.679], [4.703, 5.058, 24.161], [3.117, 10.308, 20.057], [1.197, 0.493, 21.817], [9.793, 1.244, 21.356], [9.954, 9.191, 23.862], [1.212, 1.175, 25.626], [8.204, 10.306, 24.152], [1.166, 3.016, 18.782], [3.115, 1.267, 21.505], [8.53, 4.212, 20.221], [9.957, 1.217, 23.671], [4.706, 1.175, 25.625], [2.952, 3.944, 23.868], [4.609, 5.257, 22.016], [9.874, 2.344, 17.974], [4.706, 10.305, 24.153], [4.678, 10.43, 22.038], [1.203, 3.615, 25.686], [1.897, 9.822, 14.886], [0.158, 7.952, 18.837], [6.455, 6.467, 23.676], [2.954, 7.721, 25.257], [8.255, 5.182, 22.041], [2.954, 2.468, 25.253], [4.709, 3.975, 20.206], [9.955, 2.471, 25.254], [3.432, 5.46, 19.737], [1.261, 9.25, 19.952], [1.2, 8.868, 25.68], [1.204, 5.056, 24.16], [9.952, 6.965, 21.749], [2.817, 7.828, 19.861], [2.957, 1.221, 23.665], [6.052, 10.436, 19.926], [2.956, 6.476, 21.502], [4.7, 3.615, 25.681], [6.607, 6.595, 21.559], [3.466, 6.825, 18.063], [9.958, 3.94, 23.867], [8.198, 1.178, 25.623], [1.24, 5.575, 22.025], [1.211, 6.428, 25.629], [1.203, 10.307, 24.152], [8.24, 0.112, 22.048], [2.959, 6.471, 23.673], [2.953, 9.196, 23.871], [9.954, 6.467, 23.676], [8.206, 6.427, 25.631], [1.932, 2.961, 16.843], [6.499, 1.057, 21.522], [6.453, 1.218, 23.667], [4.706, 8.865, 25.679], [6.456, 7.719, 25.258], [0.49, 6.327, 16.416], [10.33, 3.026, 20.496], [9.955, 7.723, 25.255], [5.44, 6.228, 17.437], [4.757, 7.794, 21.586], [6.453, 2.47, 25.251], [8.206, 5.057, 24.158], [4.705, 6.424, 25.635], [7.884, 2.348, 20.825], [4.917, 2.415, 21.47], [10.121, 4.118, 15.829], [2.432, 7.955, 16.92], [8.048, 9.915, 14.665], [5.163, 2.042, 13.988], [8.574, 8.172, 15.252], [1.397, 1.294, 13.093], [3.247, 5.206, 16.763], [8.183, 7.766, 21.897], [9.704, 5.963, 20.081], [1.242, 8.08, 15.342], [1.77, 1.223, 15.433], [5.012, 3.666, 14.966], [2.575, 7.229, 12.173], [6.64, 7.704, 17.943], [7.198, 5.474, 12.613], [7.251, 3.677, 16.533], [1.515, 3.162, 12.289], [8.085, 4.165, 11.477], [1.715, 3.631, 14.341], [4.707, 8.522, 18.358], [9.928, 7.627, 14.197], [8.257, 2.272, 14.439], [10.031, 9.063, 16.349], [6.849, 9.223, 16.685], [10.002, 6.232, 18.107], [10.299, 1.344, 15.667], [9.818, 3.176, 12.524], [4.73, 9.128, 20.192], [6.598, 7.812, 19.877], [3.525, 1.541, 14.433], [1.5, 0.484, 17.543], [10.152, 0.118, 19.672], [7.047, 7.291, 14.437], [8.89, 2.833, 16.277], [4.963, 3.258, 18.395], [5.346, 4.268, 16.782], [6.534, 4.962, 20.164], [8.444, 7.1, 17.049], [1.568, 4.664, 15.9]]}, "structure_after_r2SCAN": {"cell_angstrom": [10.5, 10.5, 31.0], "elements": "O Si O Si O O O O O O Si O Si O O O O Si O Si O O O Si O O Si O O O O Si Si Si O O Si O Si O O O O O O O Si Si Si O Si O Si Si O Si O O O O Si O Si Si O O O O O O Si O O Hf O O O O O O O Hf O O Hf O O Hf Hf Hf Hf O O O O O Hf O O O O O Hf O Hf Hf Hf O Hf O Hf Hf O O O Hf O Hf Hf O O O O Hf O O O O O O Hf O O Hf O O Hf O O Hf Hf O O O O O O Ta Ta O O O O Zr Zr O O Zr O O Zr Zr O O O O O O Ta O O Ta O O O O O Ta O Zr O O Ta", "tags": "100011000101101101011011100110011111000111001110001001111000010000000100112112122211122211122211212112212121122112112112212212222112221121122211111111111111111111111111111111111111111", "positions_angstrom": [[3.272, 2.334, 11.611], [8.499, 0.38, 6.538], [6.005, 5.307, 8.13], [9.253, 5.872, 7.072], [5.597, 0.643, 12.423], [4.788, 6.373, 13.57], [2.183, 1.842, 8.318], [8.112, 10.235, 7.981], [0.698, 2.908, 6.398], [6.4, 8.934, 9.45], [9.8, 2.844, 7.245], [8.423, 7.627, 10.696], [0.994, 2.046, 9.431], [5.594, 0.103, 7.511], [3.21, 4.68, 12.32], [7.63, 9.882, 11.494], [1.512, 9.627, 7.987], [7.109, 8.504, 10.846], [10.091, 1.973, 8.582], [9.5, 6.734, 9.925], [4.509, 4.145, 10.04], [7.318, 10.379, 5.526], [6.462, 1.01, 9.836], [4.269, 3.586, 11.539], [5.577, 3.254, 12.384], [7.854, 5.862, 6.24], [1.434, 7.113, 6.223], [9.683, 0.379, 12.66], [2.75, 8.42, 9.957], [1.994, 0.681, 5.958], [9.397, 4.352, 7.611], [0.669, 0.228, 12.036], [9.033, 1.805, 13.031], [6.32, 6.71, 13.1], [7.826, 1.938, 11.888], [6.048, 0.832, 15.308], [5.011, 2.874, 6.323], [5.503, 6.865, 6.022], [4.252, 7.87, 6.03], [6.114, 7.765, 11.882], [1.164, 9.218, 12.011], [0.867, 0.861, 10.56], [9.069, 6.907, 8.336], [4.816, 9.271, 5.314], [0.474, 7.253, 10.384], [9.359, 5.234, 10.486], [3.246, 6.098, 13.183], [2.5, 8.381, 8.379], [2.096, 2.129, 6.714], [8.59, 2.023, 6.515], [1.706, 7.986, 11.119], [5.71, 4.23, 5.742], [5.738, 3.947, 9.006], [7.253, -0.029, 15.893], [7.062, 3.708, 9.877], [6.802, 0.748, 11.394], [8.661, 4.596, 18.105], [1.685, 7.072, 7.843], [0.053, 6.23, 6.105], [9.991, 10.393, 6.232], [1.025, 9.971, 6.457], [2.269, 6.137, 14.487], [6.66, 10.376, 8.693], [6.28, 5.552, 6.529], [3.852, 8.416, 7.497], [5.303, 1.534, 5.441], [3.381, 3.003, 6.288], [5.571, 2.79, 7.867], [1.128, 8.597, 5.628], [1.135, 3.409, 10.274], [5.718, 0.02, 5.888], [2.946, 6.941, 5.538], [2.872, 2.337, 20.095], [10.056, 0.17, 17.581], [6.67, 8.638, 23.704], [1.066, 4.542, 17.986], [1.268, 7.604, 21.613], [6.667, 3.391, 23.705], [8.096, 0.843, 16.975], [8.42, 3.065, 25.516], [8.42, 8.317, 25.517], [4.918, 4.506, 23.998], [3.288, 9.87, 19.953], [1.393, -0.162, 21.664], [9.974, 0.708, 21.277], [10.168, 8.64, 23.7], [1.426, 0.623, 25.463], [8.418, 9.754, 23.99], [1.363, 2.576, 18.705], [3.323, 0.81, 21.347], [8.734, 3.586, 19.942], [10.172, 0.665, 23.509], [4.92, 0.623, 25.463], [3.166, 3.392, 23.706], [4.786, 4.713, 21.856], [9.748, 2.318, 18.115], [4.92, 9.753, 23.991], [4.875, 9.914, 21.879], [1.417, 3.063, 25.524], [1.877, 9.82, 15.146], [0.129, 7.348, 19.182], [6.669, 5.916, 23.514], [3.168, 7.169, 25.095], [8.5, 4.564, 21.842], [3.168, 1.916, 25.09], [4.823, 3.504, 20.047], [10.169, 1.919, 25.091], [3.612, 5.085, 19.566], [1.416, 8.784, 20.047], [1.414, 8.316, 25.518], [1.419, 4.504, 23.998], [10.206, 6.264, 21.484], [3.036, 7.445, 19.857], [3.171, 0.669, 23.503], [6.335, 9.826, 19.824], [3.123, 6.004, 21.402], [4.915, 3.063, 25.519], [6.81, 5.974, 21.392], [3.608, 6.578, 18.018], [10.172, 3.388, 23.704], [8.412, 0.626, 25.461], [1.489, 4.947, 21.895], [1.425, 5.876, 25.467], [1.418, 9.756, 23.99], [8.416, -0.458, 21.928], [3.173, 5.919, 23.511], [3.167, 8.644, 23.708], [10.168, 5.915, 23.514], [8.421, 5.875, 25.469], [2.132, 2.78, 16.682], [6.727, 0.522, 21.356], [6.667, 0.666, 23.505], [4.92, 8.313, 25.517], [6.67, 7.167, 25.095], [0.529, 6.194, 16.373], [10.615, 2.404, 20.457], [10.169, 7.171, 25.093], [5.553, 5.991, 17.245], [4.934, 7.278, 21.579], [6.667, 1.918, 25.088], [8.421, 4.505, 23.996], [4.919, 5.873, 25.473], [8.132, 1.747, 20.65], [5.138, 1.864, 21.227], [10.137, 3.988, 15.744], [2.36, 7.803, 17.183], [8.207, 9.846, 14.718], [5.18, 1.821, 13.919], [8.666, 8.078, 15.286], [1.398, 1.247, 13.076], [3.324, 5.081, 16.645], [8.441, 7.099, 21.552], [10.148, 5.041, 19.924], [1.317, 8.021, 15.504], [1.778, 1.302, 15.234], [4.812, 3.443, 14.833], [2.579, 7.13, 12.153], [6.73, 7.44, 17.837], [7.168, 5.459, 12.544], [7.199, 3.542, 16.284], [1.54, 3.14, 12.238], [8.083, 4.128, 11.46], [1.726, 3.483, 14.297], [4.827, 8.238, 18.265], [10.088, 7.629, 14.269], [8.36, 2.139, 14.435], [10.114, 8.95, 16.534], [6.949, 9.056, 16.648], [10.089, 5.863, 18.059], [10.341, 1.261, 15.815], [9.854, 3.121, 12.485], [4.91, 8.621, 20.197], [6.565, 7.205, 19.764], [3.604, 1.124, 14.306], [1.426, 0.694, 17.944], [10.215, -0.455, 19.623], [7.159, 7.262, 14.378], [8.894, 2.775, 16.293], [5.016, 2.919, 18.184], [5.303, 4.032, 16.623], [6.722, 4.335, 20.05], [8.561, 6.94, 16.98], [1.618, 4.555, 15.89]]}, "run_times": ["melt and quench of 2 cells with the learned potential PET-MAD, 64 runs (183 atoms): 2,191 to 5,471 s each on 4 vCPUs (AMD EPYC, Intel Xeon).", "r²SCAN relaxation, 128 runs (183 atoms): 156 to 1,100 s each on 16 vCPUs (AMD EPYC, Intel Xeon).", "HSE06 single point, 4 runs (183 atoms): 549 to 808 s each on 16 vCPUs (AMD EPYC)."]}